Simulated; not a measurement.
{"formula": "CsScMo2O8", "space_group": "P-3m1", "property": "relaxed structure and formation energy", "method": {"name": "r²SCAN", "program": "dft", "known_error": "On oxides and halides in our tests, it missed measured formation enthalpies by 0.07 eV per atom and volumes by 1% on average. Its competing phases and elements may have used any of our builds. Put on one zero, their energies agreed within 0.13 meV per atom in nine of ten, but about one magnetic run in fifty ended in another state."}, "notes": ["A learned potential took the relaxation's first steps, and DFT finished it. No distortion of lower symmetry was looked for, except any that an order of spins or orbitals brings, so the crystal may be unstable against one.", "The hull is built from a list of measured and predicted phases of these elements, in the same method. Most of those were relaxed by a learned potential and then loosely by DFT, which in a few left the potential's cell as it was.", "In our tests the cohesive energies of 22 transition metals missed by 0.4 eV per atom on average, and a compound carries its elements' errors in proportion.", "A label such as O1 counts that element's sites, in the structure's order.", "The formation energy is relative to bcc Cs, hcp Sc (ferromagnetic in r²SCAN, unlike the real metal; the moments lower that metal by about 40 meV per Sc atom), bcc Mo and O₂ molecules.", "Our list of phases has no other structure of this formula, so none was compared.", "In a wide-gap oxide of Ti, V, Nb, Ta, Mo or W, the gap in r²SCAN is typically 0 to 15% below the measured edge of absorption, by our tests."], "structure": {"cell": {"a": 5.837, "c": 8.083}, "sites": [["Cs", "1a", 0, 0, 0], ["Sc", "1b", 0, 0, 0.5], ["Mo", "2d", "1/3", "2/3", 0.2777], ["O", "2d", "1/3", "2/3", 0.0646], ["O", "6i", 0.1662, 0.8338, 0.3464]], "relaxed_in": "r²SCAN", "before_relaxation": {"source": "a calculated one from the Materials Cloud three-dimensional crystals database, as copied in the data set Massive Atomic Diversity", "space_group": "P-3m1", "cell": {"a": 5.826, "c": 7.993}, "sites": [["Cs", "1a", 0, 0, 0], ["Sc", "1b", 0, 0, 0.5], ["Mo", "2d", "1/3", "2/3", 0.2755], ["O", "2d", "1/3", "2/3", 0.0595], ["O", "6i", 0.1655, 0.8345, 0.3448]]}}, "values": {"formation_energy_eV_per_atom": -2.594, "energy_above_hull_meV_per_atom": 0, "cohesive_energy_eV_per_atom": 5.82, "band_gap_eV": 4.13, "gap_is_direct": true, "least_direct_gap_eV": 4.13, "density_g_per_cm3": 3.47, "volume_Å3_per_atom": 19.88, "magnetic_order": "none", "dimensions_of_bonding": 3, "is_polar": false, "nearest_neighbours_Å": {"Mo–O": 1.72, "Sc–O": 2.09, "Cs–O": 3.27}, "neighbours": {"Cs": "12 O (6 at 3.27 and 6 at 3.41 Å)", "Sc": "6 O at 2.09 Å [ScO₆ octahedron]", "Mo": "4 O (1 at 1.72 and 3 at 1.78 Å) [MoO₄ tetrahedron]", "O1": "1 Mo at 1.72 Å and 3 Cs at 3.41 Å", "O2": "1 Mo at 1.78 Å, 1 Sc at 2.09 Å (Mo–O–Sc 162°) and 1 Cs at 3.27 Å"}, "shortest_distances_of_other_pairs_Å": {"Sc–Mo": 3.82}, "lowest_mixture_of_other_formulas": [{"formula": "Cs3ScMo3O12", "space_group": "Pbcm", "share_of_atoms": 0.528, "formation_energy_eV_per_atom": -2.479, "structure_is_by_analogy": true}, {"formula": "Sc2Mo3O12", "space_group": "Pbcn", "share_of_atoms": 0.472, "formation_energy_eV_per_atom": -2.667, "structure_is_from": "the Materials Project"}], "energy_above_that_mixture_meV_per_atom": -27}, "notes_on_the_results": {"notes": ["Through its 6 O, Sc shares corners with 6 Mo. Through its 4 O, Mo shares corners with 3 Sc. That count leaves out Cs.", "The relaxed crystal is itself among the listed phases, one from our own calculations.", "No moments survive from a start with parallel spins.", "The band gap is direct, at Γ."]}, "run_times": {"relaxation_and_ground_state": ["r²SCAN single point, 2 runs (12 atoms): 7 s (48 k-points, spin-polarised) and 12 s (240 k-points) on 4 vCPUs (AMD EPYC).", "r²SCAN relaxation (12 atoms, 48 k-points, 4 steps): 9 s on 4 vCPUs (AMD EPYC).", "r²SCAN single point with band energies, 2 runs (12 atoms, 48 k-points): 5 s (bands at 3 k-points) and 8 s (bands at 46 k-points) on 4 vCPUs (AMD EPYC).", "Together these used 2.7 vCPU-minutes."]}}